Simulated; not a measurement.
{"formula": "ScZr2Pd3", "space_group": "P4/mmm", "property": "magnetic ground state among collinear orders", "method": {"name": "r²SCAN", "program": "dft", "known_error": "On metals with no moment on V to Ni or in an f shell in our tests, it told rightly whether a magnet has a net moment or is an antiferromagnet in 4 of 7, gave moments to 7 of 18 that have no magnetic order, and made weak magnets' moments several times too large. Its competing phases and elements may have used any of our builds. Put on one zero, their energies agreed within 0.13 meV per atom in nine of ten, but about one magnetic run in fifty ended in another state."}, "notes": ["The moments are spins alone, and a site's is that within a sphere whose radius is about 0.4 of its atom's shortest bond."], "caution": "Some of these results are doubtful; see the notes after them.", "structure": {"cell": {"a": 3.253, "c": 10.384}, "sites": [["Sc", "1a", 0, 0, 0], ["Zr", "2g", 0, 0, 0.3307], ["Pd", "1d", 0.5, 0.5, 0.5], ["Pd", "2h", 0.5, 0.5, 0.1587]], "relaxed_in": "r²SCAN", "starting_structure": "a calculated one from the Alexandria database"}, "values": {"magnetic_order": "antiferromagnetic", "kind_of_order_is_decided_in_this_method": false, "net_moment_μB_per_formula_unit": 0.0, "site_moments_μB": {"Zr": [0.26, -0.26]}, "list_of_orders": [{"order": "the ground state's order (spins opposed in all of the Zr–Zr pairs at 3.55 Å and all at 6.90 Å)", "energy_meV_per_magnetic_atom": -6.1}, {"order": "spins opposed in all of the Zr–Zr pairs at 3.55 Å and none at 6.90 Å", "energy_meV_per_magnetic_atom": -4.8}, {"order": "parallel spins", "energy_meV_per_magnetic_atom": 0}, {"order": "spins opposed in none of the Zr–Zr pairs at 3.55 Å and all at 6.90 Å", "energy_meV_per_magnetic_atom": 0.4}]}, "ground_state": {"method": "r²SCAN", "program": "dft", "energy_above_hull_meV_per_atom": 71}, "notes_on_the_results": {"notes": ["By their coarse meshes of k-points, the list's energies can be several meV off.", "The magnetic order is undecided, since the lowest states are too close to rank with confidence. One of them has a net moment of 0.8 μB per formula unit, and the values are for another. Spins are parallel out to 3.25 Å, and opposed in all of the Zr–Zr pairs at 3.52 Å and in none at 4.60 Å. The spins form alternating (001) layers, 3.5 to 6.9 Å apart. DFT often gives a metal weak moments that the real one lacks, so this one's may not be real.", "This is the lowest state found from 13 collinear starts. The list's distances and energies, per Zr, are from rougher runs with fewer k-points, on the structure relaxed from parallel spins. With the two compared states relaxed and with the full k-points, this state lies 3.4 meV per Zr below parallel spins. The list leaves out the state without moments, which lies at +2.1."]}}